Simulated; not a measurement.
{"formula": "CsPbCl3", "space_group": "Pm-3m", "property": "relaxed structure and ground state", "method": {"name": "revPBE+D3", "program": "dft", "in_general": "The crystal is relaxed with density functional theory in a plane-wave PAW code, using revPBE+D3, with spin. That is revPBE, a GGA functional, with the D3(BJ) correction for dispersion forces. DFT starts from a learned potential's guess (PET-MAD or PET-OMat) where that lies near the starting structure, and from the starting structure too where the guess goes far. A few collinear magnetic orders are tried wherever a moment survives, and the relaxation keeps the starting symmetry unless such an order lowers it. All this is at 0 K, for perfectly ordered crystals, without zero-point energy, spin–orbit coupling or a Hubbard U.", "caveats": ["Spin–orbit coupling, which is left out, may narrow this gap. In our tests on 186 insulators with lead, pooled over methods from PBE and r²SCAN to hybrids and G₀W₀, it took 0.3 eV off the gap in the median, and up to 1.4."]}, "structure": {"cell": {"a": 5.705}, "sites": [["Cs", "1a", 0, 0, 0], ["Pb", "1b", 0.5, 0.5, 0.5], ["Cl", "3c", 0, 0.5, 0.5]], "relaxed_in": "revPBE+D3", "starting_structure": "a calculated one from the Materials Project", "before_relaxation": {"space_group": "Pm-3m", "cell": {"a": 5.68}, "sites": [["Cs", "1a", 0, 0, 0], ["Pb", "1b", 0.5, 0.5, 0.5], ["Cl", "3c", 0, 0.5, 0.5]]}}, "values": {"volume_Å3_per_atom": 37.14, "density_g_per_cm3": 3.99, "formation_energy_eV_per_atom": -1.667, "band_gap_eV": 2.25, "least_direct_gap_eV": 2.25, "magnetic_order": "none"}, "notes_on_the_results": {"notes": ["Relaxed CsPbCl₃: space group Pm-3m, 5 atoms in the primitive cell, 37.14 Å³ per atom, 3.99 g/cm³", "Neighbours: Cs has 12 Cl at 4.03 Å [CsCl₁₂ cuboctahedron]. Pb has 6 Cl at 2.85 Å [PbCl₆ octahedron]. Cl has 2 Pb at 2.85 Å (180° apart) and 4 Cs at 4.03 Å.", "Formation energy: −1.667 eV per atom, from bcc Cs (space group Im-3m), fcc Pb (space group Fm-3m) and Cl₂ molecules.", "Magnetism: no moments survive from a start with parallel spins.", "Band gap (revPBE+D3): 2.25 eV, direct, at R. Spin–orbit coupling, which is left out, may narrow this gap. In our tests on 186 insulators with lead, pooled over methods from PBE and r²SCAN to hybrids and G₀W₀, it took 0.3 eV off the gap in the median, and up to 1.4."]}, "run_times": {"this_calculation": ["revPBE+D3 single point (5 atoms, 54 k-points, spin-polarised): 8 s on 4 vCPUs (Intel Xeon).", "revPBE+D3 relaxation, 2 runs (5 atoms): 5 s (256 k-points, 4 steps) and 6 s (54 k-points, 5 steps) on 4 vCPUs.", "revPBE+D3 single point with band energies, 2 runs (5 atoms, 54 k-points): 1 s (bands at 2 k-points) and 5 s (bands at 28 k-points) on 4 vCPUs.", "s-dftd3, D3 dispersion energies at several volumes (5 atoms): 1 s on 4 vCPUs (AMD EPYC).", "Together these used 1.7 vCPU-minutes."]}}